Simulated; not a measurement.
{"formula": "Ag2FeSn3Se8", "space_group": "R-3m", "property": "orbital make-up of the electronic states", "method": {"name": "r²SCAN, with Löwdin's projections of the states", "program": "our DFT code", "known_error": "In our tests on 61 crystals, our DFT code and VASP agreed within 0.05 eV on a centre and 1 point on a share nine times in ten, but another choice of orbitals often changes a share by 10 to 60% of itself, and typically moves a centre by 0.1 eV, or by 0.3 for an early metal's d and 0.7 for a metal's p."}, "notes": ["Our DFT code projects the states on free atoms' orbitals, made orthogonal by Löwdin's method, and our own script averages over energy, so counts and shares are approximate.", "A shell's centre is the mean energy of the middle 80% of its filled states, over all its element's atoms, and its marks are the means around their 10% and 90% points. Its count includes its share of the bonds, so a formally empty shell has one too.", "Energies are from the Fermi level, and states are counted down to −12 eV, or −17 for Sn 5s, Sn 5p and Se 4p. A shell may have gaps between its marks, so its centre is a mean and needn't be a level. Weight in a distant band can pull a mark far out, and the centre too.", "Densities of states are of both spins, and are converged to about 5%, except beside narrow peaks and in dips. Those at the Fermi level are averaged over about 0.1 eV, so beside a steep edge they take in its tail.", "The rest of the states lies in shells that aren't named, such as most elements' outer s, or in no orbital, as between the atoms. Most metals' empty p shells aren't projected on, so their neighbours' counts and shares take in part of that weight.", "These states are calculated without spin–orbit coupling, which would split Se 4p and Sn 5p.", "The remaining notes are on the crystal's structure and ground state.", "Without a U, r²SCAN can turn an insulating sulfide or selenide with moments into a metal, as r²SCAN did GaV₄S₈ in our tests, though most such metals had no gap in HSE06 either.", "r²SCAN can give a metal moments that are too large, or that the real one lacks, and can choose the wrong order."], "caution": "The crystal's structure or ground state is in some doubt; see the notes after the results.", "values": {"filled_shells": {"Ag 4d": {"electrons_per_atom": 9.8, "centre_eV": -3.79, "lower_mark_eV": -4.8, "upper_mark_eV": -2.0}, "Fe 3d": {"electrons_per_atom": 6.3, "centre_eV": -3.39, "lower_mark_eV": -4.9, "upper_mark_eV": -0.4}, "Sn 5s": {"electrons_per_atom": 1.3, "centre_eV": -8.02, "lower_mark_eV": -13.3, "upper_mark_eV": -4.8}, "Sn 5p": {"electrons_per_atom": 2.0, "centre_eV": null, "lower_mark_eV": null, "upper_mark_eV": -2.3}, "Se 4p": {"electrons_per_atom": 4.6, "centre_eV": -3.02, "lower_mark_eV": -5.9, "upper_mark_eV": -1.0}}, "states_at_the_fermi_level_per_eV_per_atom": 0.082, "mean_states_per_eV_per_atom_in_ranges_from_the_fermi_level": {"−1.5 to 0 eV": 0.53, "−0.3 to 0 eV": 0.22, "0 to 0.3 eV": 0.07, "0 to 1.5 eV": 0.33}, "shares_at_the_fermi_level_percent": {"Fe 3d": 71, "Se 4p": 16, "Sn 5s": 7, "Sn 5p": 2, "Ag 4d": 1, "the rest": 3}, "states_at_the_fermi_level_per_eV_per_atom_of_its_element": {"Ag 4d": 0.006, "Fe 3d": 0.81, "Sn 5s": 0.025, "Sn 5p": 0.009, "Se 4p": 0.023}}, "structure": {"cell": {"a": 7.974, "c": 19.186}, "sites": [["Ag", "6c", 0, 0, 0.3896], ["Fe", "3a", 0, 0, 0], ["Sn", "9d", 0.5, 0, 0.5], ["Se", "6c", 0, 0, 0.2475], ["Se", "18h", 0.1503, 0.8497, 0.0832]], "relaxed_in": "r²SCAN", "starting_structure": "a calculated one, made by putting other elements into a structure from the Materials Project or the Crystallography Open Database and relaxing it with the learned potential PET-OMat"}, "ground_state": {"method": "r²SCAN", "program": "our DFT code", "energy_above_hull_meV_per_atom": 12, "magnetic_order": "antiferromagnetic"}, "notes_on_the_results": {"notes": ["Part of Sn 5p lies far down, among the s bands, which pull its lower mark down to −13.6 eV, and can pull its centre too, which comes out at −5.75 eV, so neither is given as a value.", "Within 1.5 eV of the Fermi level the density of states, per eV and atom and averaged over about 0.1 eV, is highest (0.87) at −0.90 eV. Within 1.5 eV of the Fermi level it is lowest (0.053) at +0.10 eV.", "The remaining notes are on the crystal's structure and ground state.", "In its magnetic order, a distortion shifts atoms by up to 0.02 Å, which is averaged out in the structure that is given.", "Spin–orbit coupling takes the ground state's density of states at the Fermi level from 0.08 to 0.28 per eV per atom."]}, "run_times": {"this_property": ["Our DFT code, r²SCAN single point with density of states (28 atoms, 6×6×6 k-mesh, 10×10×10 k-mesh for the density of states, spin-polarised): 13 min on 16 vCPUs (AMD EPYC).", "Our DFT code, r²SCAN single point with density of states (28 atoms, 9×9×9 k-mesh, 10×10×10 k-mesh for the density of states, spin-polarised): 19 min on 32 vCPUs (AMD EPYC).", "Together these used 14 vCPU-hours."]}}